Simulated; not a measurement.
{"what": "The least recoil energy that knocks F off a surface, as in sputtering and in the ion step of plasma atomic layer etching", "surface": "a rearranged form of amorphous SiO₂ with OH, then modified (added HF: 1 in the cell, or 0.7 per nm²)", "kick": "It's given to the F atom, along the outward normal.", "series": "Other records change the material, its ending, the modifier, its coverage, the kicked atoms or the angle.", "method": "Born–Oppenheimer molecular dynamics in plane-wave PAW DFT, with r²SCAN in VASP, a cutoff of 400 eV and no dipole correction. It has Γ alone, Gaussian smearing of 0.08 eV, whose free energy it follows, and the PAW files F, H, O and Si.", "search": "The kicked atoms are given one common velocity, and the rest start still, at 0 K. Velocity Verlet moves them on VASP's forces, with no thermostat and a time step that keeps each move under about 0.1 Å. As bonds stretch, the electrons are solved again from spin-polarised starts, and a lower state is taken. A trial near the threshold then goes back to about where that state became the lower. The energy that it still gains is added to the outward motion of the kicked atoms and their ligands. A trial ends once the leading atom has turned back, or has come clear, with whatever it carries, by 2.5 Å more than the covalent radii's sum and at least 4 Å, or by 0.8 Å less once it's over the whole slab and pulled by under 0.2 eV/Å. One that does neither in 1.6 ps or 700 steps, or that nears the slab's next image, counts as not leaving. One that is clear counts as leaving if it has energy to spare. That is its kinetic energy along the normal, less the binding that remains and the numerical drift of the total energy, of which a hot molecule, or one with atoms that weren't kicked, is charged only its rise's share. The binding comes from the slab and the fragment calculated apart, each neutral and as it stands. Kicks are tried until one that takes it off and one that doesn't lie within 6%. That assumes that a stronger kick never does less, which can fail where the atom runs into others or can take them with it. Where that seemed likely, a weaker kick was tried too.", "limits": "This is one site and one direction, and counts only the first flight. What leaves is taken to be neutral, and the electrons stay in their lowest state that was found. Their total spin is free to change, which a real flight may be too quick for, and would then cost more. There are no vibrations, which would spread the threshold, and no spin–orbit coupling, which would lower it for a heavy open-shell atom. It isn't the ion energy at which sputtering begins, since an ion passes on only part of its energy, and that has to be turned outwards.", "check_against_measurements": "Three thresholds in r²SCAN were checked against electron-beam damage. A threshold's largest part is the energy to free an atom, which was checked by 24 elements' cohesive energies, without zero-point or spin–orbit terms. In r²SCAN those are a mean of 0.36 eV (6%) off, and the differences between elements 0.51 eV (25%), of which 94% have the right sign. The three thresholds meet the marks that were set beforehand, and those differences miss theirs, of 20%. Neither check has a surface of this sort, so it's unchecked.", "slab": "FH₁₃O₆₀Si₂₉, over 145 Å². The slab was cut from a glass that the learned potential PET-MAD-S 1.6 quenched from the melt, and that r²SCAN+rVV10 relaxed to zero stress. Its lower part is held, and the cut bonds there are capped with H or OH. That potential chose which silanols to condense, and annealed the top, and r²SCAN+rVV10 then chose among several forms. This is one patch of 1.5 nm² of one glass, whose sites differ from each other and from other patches'. It has strained small rings, and hollows about 5 Å deep. All that, and any count in its name, describes the surface as it was first made. A further search with nothing added, on learned potentials and then in DFT, found a rearranged form, which is the start here. Its energy against the first, in eV a cell, is -1.62 in r²SCAN+rVV10, -2.00 in RPBE and -1.62 in rev-vdW-DF2. Back bonds broken: 3 Si–O. New ones: 2 Si–O. A real surface needn't have this form. The modified layer is the lowest, in r²SCAN+rVV10 in our DFT code, of those that learned potentials proposed after 3,880 trial structures. A plasma leaves a layer that is less ordered, and often thicker. Its lattice is r²SCAN+rVV10's, from our DFT code. Its free atoms were relaxed in r²SCAN in VASP, to a largest force of 0.03 eV/Å.", "threshold_in_r²SCAN": {"eV": 8.71, "between_eV": [8.7, 9.178], "found": "where the spare energy vanishes, by interpolation", "the_F_leaves_just_above_it_as": "F", "ratio_to_the_frozen_removal_energy": 1.23}, "the_kicked_atoms": {"about": "In r²SCAN, before the kick. Bonds are judged by distance, up to 1.25 times the covalent radii's sum, but none is counted between a compound's cations, and only one for an H on a non-metal. Bader's charges scatter by about 0.1 e between like atoms.", "kicked_mass_Da": 19.0, "depth_of_the_F_under_the_highest_atom_Å": 1.47, "bonds_to_the_rest_Å": {"F–Si": [1.59]}, "Bader_charges_e": {"the_kicked_F": -0.84, "mean_of_the_atoms_that_hold_it": {"Si": 3.24}}, "the_slab's_gap_on_these_k_points_eV": 6.5}, "frozen_removal_energy": {"about": "The energy to take the kicked atoms far away with every atom frozen, theirs and the slab's, as single points on the r²SCAN structure. The slab and the free atoms are each neutral, and each the lowest that a few starting spins led to. The other methods start from r²SCAN's electronic states, and only rVV10 has long-range dispersion. Nothing relaxes, so it's more than a desorption energy.", "eV": {"r²SCAN": 7.09, "r²SCAN+rVV10": 7.13, "PBEsol": 7.41, "RPBE": 6.78, "HSE06": 6.97}, "the_methods": "agree that it costs energy", "spread_eV": 0.64, "spread_%_of_r²SCAN's": 9.0, "moments_in_r²SCAN_μB": {"free F": 1, "the slab that is left": 1.0}}, "trials_in_r²SCAN": [{"kick_eV": 8.7, "outcome": "F comes clear, but would fall back", "after_fs": 72, "steps_calculated": 56, "highest_rise_Å": 3.59, "kinetic_energy_along_the_normal_eV": 1.03, "binding_that_remains_eV": 1.0, "spare_eV": -0.01, "gained_by_changes_of_spin_state_eV": 0.02, "drift_of_the_total_energy_%_of_the_kick": 0.6}, {"kick_eV": 9.178, "outcome": "F leaves", "after_fs": 59, "steps_calculated": 48, "highest_rise_Å": 3.42, "kinetic_energy_along_the_normal_eV": 1.67, "binding_that_remains_eV": 0.94, "spare_eV": 0.65, "gained_by_changes_of_spin_state_eV": 0.01, "drift_of_the_total_energy_%_of_the_kick": 0.8}, {"kick_eV": 10.23, "outcome": "F leaves", "after_fs": 47, "steps_calculated": 42, "highest_rise_Å": 3.3, "kinetic_energy_along_the_normal_eV": 2.88, "binding_that_remains_eV": 0.7, "spare_eV": 2.13, "gained_by_changes_of_spin_state_eV": 0.01, "drift_of_the_total_energy_%_of_the_kick": 0.6}], "the_slowest_flight_that_left": {"about": "In r²SCAN, after the kick of 9.178 eV. The rise, the kinetic energy and the pull are along the normal, for the centre of mass of the kicked atoms with any ligands that hung on them, less any that have broken away. Their moment is that within the PAW spheres, which hold only part of it.", "columns": ["fs", "rise_Å", "kinetic_energy_eV", "the_cell's_potential_energy_eV", "pull_back_eV_per_Å", "moment_μB"], "rows": [[5.75, 0.54, 7.61, 1.52, 4.29, 0.0], [12.3, 1.07, 5.39, 3.48, 3.9, 0.0], [18.69, 1.5, 3.88, 4.84, 3.06, 0.0], [27.52, 2.0, 2.7, 5.97, 1.67, 0.41], [38.02, 2.52, 2.08, 6.49, 0.79, 0.53], [50.02, 3.05, 1.78, 6.79, 0.4, 0.53]], "hardest_pull_eV_per_Å": 4.35, "at_a_rise_of_Å": 0.62, "as_F_comes_clear": {"angle_from_the_normal_deg": 21, "kinetic_energy_of_its_sideways_motion_eV": 0.25, "kinetic_energy_of_the_slab_eV": 0.33, "largest_move_of_an_atom_of_the_slab_Å": 0.45}}, "least_energy_of_a_particle_that_could_give_the_kick": {"about": "By the kinematics of one elastic head-on collision, from the r²SCAN threshold. They hold only for one direct hit from behind the atom, as by an electron that has crossed a thin foil, and aren't thresholds for a plasma's ions.", "an_ion_eV": {"He": 15.1, "Ne": 8.72, "Ar": 9.97, "Kr": 14.5, "Xe": 19.7}, "an_electron_keV": 70.5}, "tests_of_the_method": {"The frozen removal energy in r²SCAN on a shifted 2×2 mesh": {"eV": 7.09, "difference_eV": 0.0, "difference_%": 0.0}}, "structure": {"about": "In Å, with atoms counted from 0.", "cell": [[12.048, 0.0, 0.0], [-0.184, 12.041, 0.0], [0.0, 0.0, 25.1]], "symbols": ["O", "Si", "Si", "Si", "O", "Si", "O", "O", "O", "O", "O", "O", "O", "O", "O", "O", "Si", "Si", "Si", "Si", "Si", "O", "O", "O", "O", "O", "H", "H", "O", "O", "H", "H", "H", "H", "Si", "Si", "O", "O", "O", "O", "O", "Si", "O", "O", "O", "O", "Si", "Si", "O", "Si", "Si", "O", "O", "O", "Si", "O", "O", "Si", "O", "O", "Si", "O", "Si", "Si", "Si", "O", "Si", "O", "O", "O", "O", "O", "O", "O", "O", "O", "O", "Si", "O", "O", "Si", "Si", "O", "O", "Si", "O", "Si", "Si", "O", "O", "O", "O", "O", "O", "O", "H", "H", "F", "H", "H", "H", "H", "H"], "positions": [[8.161, 3.645, 3.092], [6.606, 3.958, 3.436], [6.571, 8.685, 3.449], [0.771, 0.764, 3.654], [7.192, 10.182, 3.744], [9.444, 3.98, 4.027], [5.076, 8.57, 4.086], [7.549, 7.546, 4.092], [5.941, 2.668, 4.148], [2.237, 0.405, 4.21], [6.488, 5.182, 4.481], [9.145, 0.083, 4.704], [11.695, 0.874, 4.784], [9.067, 5.368, 4.81], [3.884, 10.753, 4.875], [9.703, 2.679, 4.951], [7.654, 6.183, 4.968], [7.948, 10.878, 5.0], [10.2, 1.178, 5.301], [4.285, 9.267, 5.312], [3.326, 0.06, 5.346], [8.806, 9.659, 5.647], [2.968, 8.441, 5.835], [6.863, 11.426, 6.101], [5.329, 9.28, 6.562], [2.308, 11.819, 6.685], [5.891, 4.253, 2.189], [6.495, 8.504, 2.0], [0.771, 2.226, 2.933], [0.269, 11.59, 2.618], [10.634, 4.226, 3.212], [2.94, 4.14, 3.884], [1.397, 2.37, 2.221], [11.44, 11.547, 2.236], [2.857, 4.256, 5.334], [5.28, 2.542, 5.613], [4.439, 1.175, 5.633], [2.71, 5.835, 5.595], [4.255, 3.737, 5.972], [1.639, 3.447, 6.062], [7.477, 6.433, 6.543], [2.974, 7.025, 6.627], [6.49, 2.618, 6.655], [10.235, 1.107, 6.924], [4.449, 6.91, 7.311], [11.483, 3.332, 7.556], [1.049, 3.221, 7.563], [6.986, 11.549, 7.725], [8.846, 3.212, 7.807], [10.236, 2.377, 7.947], [7.387, 2.522, 7.977], [1.839, 6.967, 7.768], [7.702, 0.953, 8.215], [8.103, 10.44, 8.108], [2.07, 0.25, 8.166], [1.487, 1.769, 8.124], [0.797, 11.233, 8.714], [11.454, 10.45, 8.962], [5.571, 11.378, 8.49], [3.18, 12.305, 9.123], [1.399, 5.963, 8.958], [11.915, 6.341, 9.329], [4.629, 11.911, 9.714], [10.289, 0.7, 10.585], [2.035, 7.301, 11.502], [5.452, 1.14, 10.459], [11.446, 7.552, 10.33], [2.312, 6.233, 10.283], [2.736, 8.724, 11.167], [11.65, 8.992, 9.632], [1.596, 4.416, 8.526], [8.832, 0.52, 11.206], [4.458, 10.723, 10.801], [2.727, 6.787, 12.869], [10.551, 11.334, 9.957], [7.167, 2.627, 11.731], [10.402, 1.893, 9.478], [9.214, 9.615, 7.239], [10.68, 10.22, 7.546], [9.183, 8.075, 7.719], [5.205, 8.255, 7.849], [7.932, 7.074, 7.943], [6.644, 7.911, 8.467], [4.299, 8.843, 9.043], [4.204, 9.14, 10.629], [9.941, 7.229, 10.783], [8.733, 6.136, 10.651], [5.97, 2.663, 10.626], [7.488, 6.535, 11.574], [5.309, 8.256, 11.451], [4.794, 3.658, 11.112], [8.346, 6.014, 9.07], [6.573, 3.174, 9.201], [9.161, 4.652, 11.191], [0.428, 7.504, 11.598], [4.25, 4.126, 10.47], [7.746, 3.415, 11.759], [11.351, 1.113, 11.695], [8.261, 1.26, 11.497], [9.83, 4.154, 10.705], [4.993, 7.851, 12.271], [6.85, 7.234, 11.349], [2.619, 5.878, 13.167]], "held_atoms": [0, 1, 2, 3, 4, 5, 6, 7, 8, 9, 10, 11, 12, 13, 14, 15, 16, 17, 18, 19, 20, 21, 22, 23, 24, 25, 26, 27, 28, 29, 30, 31, 32, 33], "kicked_atoms": [97], "direction_of_the_kick": [0, 0, 1], "moves_of_over_0.2_Å_by_the_end_of_the_trial_at_9.178_eV": {"O 48": [0.07, -0.1, 0.19], "O 71": [0.08, 0.07, 0.26], "O 74": [0.28, 0.08, 0.34], "O 76": [0.18, 0.02, 0.21], "F 97": [-0.75, -0.26, 3.42], "H 102": [-0.13, 0.09, 0.13]}}, "run_times": ["r²SCAN relaxation in VASP (103 atoms): 734 s on 32 vCPUs (Intel Xeon).", "single point in VASP (r²SCAN), 7 runs (102 to 103 atoms): 48 to 307 s each on 32 vCPUs (AMD EPYC, Intel Xeon).", "single points of a free atom or molecule in VASP, in several spin states (r²SCAN) (1 atoms): 45 s on 16 vCPUs (AMD EPYC).", "a leg of a r²SCAN trajectory in VASP, 5 runs (103 atoms): 578 to 4,706 s each on 32 vCPUs (AMD EPYC, Intel Xeon).", "single points in VASP (r²SCAN, r²SCAN+rVV10, PBEsol, RPBE), 2 runs (102 to 103 atoms): 168 to 214 s each on 32 vCPUs (Intel Xeon).", "single points of a free atom or molecule in VASP, in several spin states (r²SCAN, r²SCAN+rVV10, PBEsol, RPBE) (1 atoms): 59 s on 16 vCPUs (AMD EPYC).", "r²SCAN single point in VASP, with Bader's charges by critic2 (103 atoms): 174 s on 32 vCPUs (Intel Xeon).", "single points in VASP (r²SCAN, HSE06), 2 runs (102 to 103 atoms): 389 to 662 s each on 32 vCPUs (Intel Xeon).", "single points of a free atom or molecule in VASP, in several spin states (r²SCAN, HSE06) (1 atoms): 47 s on 16 vCPUs (AMD EPYC)."]}